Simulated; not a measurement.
{"formula": "Ba2Ag4GeBi3", "space_group": "P-4m2", "property": "electric field gradients and quadrupole couplings", "method": {"name": "r²SCAN+rVV10", "program": "dft", "known_error": "In our tests on 74 crystals, 83 quadrupole couplings of various elements lay typically 10% from the measured ones, and within 25% four times in five, though small ones can be far off."}, "notes": ["The gradients are for atoms at rest. Vzz is the tensor's principal value of largest size. A coupling is the size of eQVzz/h, for the isotope's tabulated quadrupole moment Q (Stone, IAEA, INDC(NDS)-0833, 2021, and for Bi arXiv:2503.19488). A site's number counts its element's sites in the structure's order. The gradients are calculated with harder PAW data than usual, which can change the gradients at elements other than Bi by about a tenth.", "Spin–orbit coupling is left out, which can move the gradients at and beside Bi. In our tests it moved some heavy elements' by next to nothing, and Bi's in Bi₂Se₃ by over half."], "caution": "Some of these results are doubtful; see the notes after them.", "values": {"sites": {"Ba": {"Vzz_1e21_V_per_m2": 2.23, "asymmetry": 0.57, "isotope": "137Ba", "quadrupole_coupling_size_MHz": 12.7, "highest_NQR_line_MHz": 6.69}, "Ag1": {"Vzz_1e21_V_per_m2": -0.78, "asymmetry": 0.0}, "Ag2": {"Vzz_1e21_V_per_m2": -0.68, "asymmetry": 0.0}, "Ag3": {"Vzz_1e21_V_per_m2": -2.37, "asymmetry": 0.31}, "Ge": {"Vzz_1e21_V_per_m2": -13.3, "asymmetry": 0.0, "isotope": "73Ge", "quadrupole_coupling_size_MHz": 63.0, "highest_NQR_line_MHz": 10.5}, "Bi1": {"Vzz_1e21_V_per_m2": -54.3, "asymmetry": 0.0, "Vzz_axis": "along c", "isotope": "209Bi", "quadrupole_coupling_size_MHz": 554, "highest_NQR_line_MHz": 92.4}, "Bi2": {"Vzz_1e21_V_per_m2": 11.5, "asymmetry": 0.16, "Vzz_axis": "along c (towards a neighbouring Ag)", "isotope": "209Bi", "quadrupole_coupling_size_MHz": 117, "highest_NQR_line_MHz": 19.5}}}, "structure": {"cell": {"a": 4.832, "c": 11.707}, "sites": [["Ba", "2g", 0, 0.5, 0.2499], ["Ag", "1a", 0, 0, 0], ["Ag", "1b", 0.5, 0.5, 0], ["Ag", "2g", 0, 0.5, 0.6231], ["Ge", "1c", 0.5, 0.5, 0.5], ["Bi", "1d", 0, 0, 0.5], ["Bi", "2g", 0, 0.5, 0.8637]], "relaxed_in": "r²SCAN+rVV10", "starting_structure": "a calculated one from the Alexandria database"}, "ground_state": {"method": "r²SCAN+rVV10", "program": "dft", "energy_above_hull_meV_per_atom": 72, "magnetic_order": "none"}, "notes_on_the_results": {"notes": ["By Löwdin's projections, Bi1's p orbital along the axis of Vzz holds 1.35 electrons, and the two across it 1.08 each on average; Bi2's p orbital along the axis of Vzz holds 1.29 electrons, and the two across it 1.31 each on average. These counts move charge from anions to cations, so they compare only between sites with like neighbours, and to about 0.03 electron. In our tests such counts followed large changes of a gradient, but not always those of about 10%.", "At Ba, Ag1, Ag2, Ag3 and Ge, a coarser mesh of k-points may change the gradient by up to a quarter, or by 0.04 × 10²¹ V/m² where it is small."]}, "run_times": {"this_property": ["r²SCAN+rVV10 single point with electric field gradients, 2 runs (10 atoms, 800 eV cutoff): 53 s (726 k-points) and 61 s (1,440 k-points) on 16 vCPUs (AMD EPYC).", "r²SCAN+rVV10 single point (10 atoms, 300 k-points): 42 s on 4 vCPUs (AMD EPYC).", "Together these used 33 vCPU-minutes."]}}